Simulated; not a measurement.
{"formula": "Rb2MoO2F4", "space_group": "Ama2", "property": "point defect", "of": {"defect": "Mo vacancy"}, "method": {"name": "r²SCAN supercell at one k-point, searched from several starting structures in PBEsol, corrected for its size, and set against HSE06's band edges", "program": "VASP 6.6.1, with our DFT code for the band edges and the permittivity, and pydefect 0.10.1 for the correction"}, "notes": ["Charges from +2 to −6 were calculated, in a supercell of 72 atoms whose images lie 10.4 Å apart. There, at one mean-value k-point, away from Γ, VASP relaxed 68 defect structures with PBEsol, and then, with r²SCAN, the best at each charge that the defect held. A relaxation stops, often at its first step in the second functional, once it is predicted to gain under 4 meV more in the first or 8 meV in the second, and that gain is counted. One that runs out of steps may have up to 50 meV left. The size correction (after Kumagai and Oba) uses a static permittivity of 6.1 to 7.8 by axis.", "Each charge's spin was chosen at a k-point that splits degenerate levels, and in PBEsol unless another came close there, so a higher one may be the true one. Only the nearest neighbours are listed, so longer bonds may be left out.", "The remaining notes are on the crystal's structure and ground state.", "In a wide-gap oxide of Ti, V, Nb, Ta, Mo or W, the gap in r²SCAN is typically 0 to 15% below the measured edge of absorption, by our tests."], "caution": "Some of these results are doubtful; see the notes after them.", "structure": {"cell": {"a": 7.06, "b": 14.106, "c": 6.044}, "sites": [["Rb", "4b", 0.25, 0.0475, 0], ["Rb", "4b", 0.25, 0.2282, 0.4877], ["Mo", "4b", 0.25, 0.385, 0.0106], ["O", "8c", 0.0619, 0.3839, 0.1918], ["F", "4b", 0.25, 0.018, 0.458], ["F", "4b", 0.25, 0.2475, 0.974], ["F", "8c", 0.0694, 0.378, 0.7449]], "relaxed_in": "r²SCAN", "starting_structure": "a calculated one from the Materials Project"}, "values": {"stable_charges": null, "transition_levels": null, "formation_energy_with_fermi_level_at_valence_band_top_eV": null, "formation_energy_with_fermi_level_in_mid_gap_eV": null}, "ground_state": {"method": "r²SCAN", "program": "our DFT code", "energy_above_hull_meV_per_atom": 0, "magnetic_order": "none"}, "notes_on_the_results": {"notes": ["The band edges are HSE06's, by our DFT code, 5.1 eV apart. Aligned by the mean electrostatic potential, HSE06's valence-band top lies 0.81 eV below r²SCAN's, and its conduction-band bottom 0.44 eV above r²SCAN's, whose gap is 3.86 eV with the supercell's settings. Unless it is said below, a deep level stays put while those edges move, so its depth changes by that edge's shift.", "The defect's levels aren't settled, since at a charge of −3, −4, −5 and −6 a run didn't finish or didn't settle.", "The study goes on without counting those runs of the defect, so none of the numbers below is settled. That leaves no calculated state at a charge of −4, −5 and −6, though one there may be stable. It may lie far lower, so any formation energy below may be far too high, and any charge beyond those that were calculated is a guess. As the Fermi level rises through the gap, the defect's charge goes from +2 to 0, then −1, then −2. (+2/0) lies 1.00 eV above the valence-band top and 4.12 eV below the conduction-band bottom. It takes more than one electron at once, but there the charge +1 lies 0.04 eV higher, so near that a negative U isn't shown. (0/−1) lies 2.37 eV above the valence-band top and 2.74 eV below the conduction-band bottom. (−1/−2) lies 3.02 eV above the valence-band top and 2.09 eV below the conduction-band bottom.", "At a charge of −2, with two unpaired electrons and 92% of the atoms' spin on two O, one O atom nearby moves 1.2 Å, and then has 1 O at 1.24 Å. At a charge of −1, with one unpaired electron and 86% of the atoms' spin on two O, one O atom nearby moves 1.5 Å, into the empty site, and then has 1 O at 1.19 Å, while one other O atom moves 1.3 Å towards the site. At a charge of 0, one O atom nearby moves 2.0 Å, into the empty site, and then has 1 O at 1.19 Å, while one other O atom moves 1.9 Å. At a charge of +2, one O atom nearby moves 2.2 Å, into the empty site, and then has 1 O at 1.18 Å, and 4 atoms have between them formed 1 O–O bond of 1.18 Å and 1 F–O bond of 1.45 Å.", "Formation energy, not settled: 6.92 eV with the Fermi level in mid-gap (5.11 eV at the valence-band top and 2.27 eV at the conduction-band bottom), under the conditions of growth that favour the defect most, with a chemical potential, counted from the element at 0 K, of −6.89 eV for Mo, in equilibrium with O₂ gas at 1000 K and 1 bar, solid RbF from the Materials Project and solid Rb₃MoF₈ (structure by analogy). Under the conditions that favour it least, it costs 4.96 eV more.", "At a charge of 0 the defect can capture an electron from the conduction-band bottom, which frees 2.74 eV. Its luminescence isn't settled, since its levels aren't, so these numbers are only for information. The atoms then move, by 10.0 amu^½ Å in mass-weighted distance, and give 1.98 eV to phonons, so the emission peaks at 0.76 eV. Of that relaxation, 0.44 eV is the correction for the cell's size, mostly for the ions' polarisation beyond it. The motion and its forces are only those within the cell. By the forces that set off that motion, the phonons' mean energy is 38 meV, and so the Huang–Rhys factor is 53. That makes the band 0.64 eV wide at half its height in the cold, and 0.82 eV at 300 K. The two states' parabolas cross 0.07 eV up, which is the classical barrier to capture without light. Any error in HSE06's gap passes into these energies.", "At a charge of +2, 0, −3, −4, −5 and −6 at least one starting structure didn't settle, or rearranged the whole cell, and is left out. At a charge of −4 or above, the vacancy's holes can bond the anions around it in many ways. So further starting structures brought those anions together, or moved one towards the empty site. The most promising new structures, if any, were also relaxed in r²SCAN, and count where it finds them clearly lower. A still lower one isn't ruled out.", "Another form of this crystal is 1 meV per atom lower, so this one may be unstable to a distortion that this supercell can't hold."], "on_the_method": {"known_error": "This sort of defect wasn't checked systematically, but donors' levels deeper than 0.1 eV were 0.4 eV from measured ones on average, and anion vacancies' 0.6 eV; formation energies were 0.5 eV off for Schottky and Frenkel pairs, nearly all in halides, and a like calculation of neutral oxygen vacancies was 0.8 eV off."}}, "run_times": {"this_property": ["Our DFT code, r²SCAN single point (18 atoms, 36 k-points): 19 s on 4 vCPUs (Intel Xeon).", "Our DFT code, HSE06 single point with band energies (18 atoms, 3×3×3 k-mesh, bands at 2 k-points): 37 s on 16 vCPUs (AMD EPYC).", "Our DFT code, r²SCAN single point with band energies (18 atoms, 72 k-points, bands at 4 k-points): 32 s on 4 vCPUs (Intel Xeon).", "Our DFT code, r²SCAN DFPT Γ-point phonons, permittivity and Born charges with their ground state (18 atoms, 36 k-points, further k-points of its own for the field's response): 31 s on 16 vCPUs (AMD EPYC).", "pydefect, finite-size charge corrections, 47 runs: 1 to 3 s each on 4 vCPUs, summing to 81 s.", "Its runs, timed or not, include those on the perfect crystal, and any on an element, but not those behind its hull of competing phases."]}}